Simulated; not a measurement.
{"formula": "NaNbF6", "space_group": "R-3", "property": "electric field gradients and quadrupole couplings", "method": {"name": "r²SCAN", "program": "dft", "known_error": "In our tests on 74 crystals, 83 quadrupole couplings of various elements lay typically 10% from the measured ones, and within 25% four times in five, though small ones can be far off."}, "notes": ["The gradients are for atoms at rest. Vzz is the tensor's principal value of largest size. A coupling is the size of eQVzz/h, for the isotope's tabulated quadrupole moment Q (Stone, IAEA, INDC(NDS)-0833, 2021).", "The remaining notes are on the crystal's structure and ground state.", "The gap of a halide in r²SCAN is typically 25 to 35% too narrow, by our tests."], "values": {"sites": {"Na": {"Vzz_1e21_V_per_m2": -0.061, "asymmetry": 0.0, "Vzz_axis": "along c", "isotope": "23Na", "quadrupole_coupling_size_MHz": 0.154, "highest_NQR_line_MHz": 0.077}, "Nb": {"Vzz_1e21_V_per_m2": -0.137, "asymmetry": 0.0, "isotope": "93Nb", "quadrupole_coupling_size_MHz": 1.06, "highest_NQR_line_MHz": 0.177}, "F": {"Vzz_1e21_V_per_m2": 4.1, "asymmetry": 0.03}}}, "structure": {"cell": {"a": 5.749, "c": 14.553}, "sites": [["Na", "3a", 0, 0, 0], ["Nb", "3b", 0, 0, 0.5], ["F", "18f", 0.0296, 0.4525, 0.2422]], "relaxed_in": "r²SCAN", "starting_structure": "a guess, made by putting other elements into another crystal's structure, and relaxing or resizing it with learned potentials"}, "ground_state": {"method": "r²SCAN", "program": "dft", "energy_above_hull_meV_per_atom": 0, "magnetic_order": "none"}, "run_times": {"this_property": ["r²SCAN single point with electric field gradients (8 atoms, 7×7×7 k-mesh): 4 s on 4 vCPUs (AMD EPYC)."]}}